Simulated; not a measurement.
{"formula": "Ba2ZrTiS6", "space_group": "R-3m", "property": "band gap under pressure", "method": {"name": "r²SCAN, from cells of slightly less and more volume with the shape and atoms relaxed, at 0 K", "program": "dft", "known_error": "In our tests of r²SCAN on nine mostly stiff crystals without moments, the gap's dE/d ln V was on average 1.0 eV from the measured one and its dE/dP 7 meV per GPa, though a soft crystal's error per GPa can be many times that."}, "caution": "Some of these results are doubtful; see the notes after them.", "structure": {"cell": {"a": 6.932, "c": 35.149}, "sites": [["Ba", "6c", 0, 0, 0.1271], ["Ba", "6c", 0, 0, 0.2918], ["Zr", "6c", 0, 0, 0.4128], ["Ti", "3a", 0, 0, 0], ["Ti", "3b", 0, 0, 0.5], ["S", "18h", 0.1618, 0.8382, 0.0397], ["S", "18h", 0.1646, 0.8354, 0.459]], "relaxed_in": "r²SCAN", "starting_structure": "a calculated one from the Alexandria database"}, "values": {"gap_slope_with_pressure_meV_per_GPa": -41.0, "gap_slope_with_log_volume_eV": 2.45, "least_direct_gap_slope_with_log_volume_eV": 2.45, "hydrostatic_bulk_modulus_GPa": 59.8}, "ground_state": {"method": "r²SCAN", "program": "dft", "energy_above_hull_meV_per_atom": 41, "band_gap_eV": 0.17, "magnetic_order": "none"}, "notes_on_the_results": {"notes": ["With 1% less and more volume (steps of 0.01 in ln V), and the shape and atoms relaxed, the pressure changes by +0.61 and −0.59 GPa, which is a bulk modulus of 59.8 GPa. Each 1% of volume changes a by 0.36% and c by 0.28%.", "The r²SCAN gap changes by −25 meV when squeezed and by +24 meV when stretched, so dE/d ln V is 2.45 eV and dE/dP is −41.0 meV per GPa.", "The gap stays direct, so the least direct gap has nearly the same slope.", "A small strain leads to a lower energy, so the structure may be unstable, and these results are for it with its symmetry kept.", "The remaining notes are on the crystal's structure and ground state.", "In r²SCAN, a gap as narrow as this crystal's is often half the real one, or less."]}, "run_times": {"this_property": ["r²SCAN relaxation in a fixed cell, 5 runs (20 atoms, 108 k-points): from 9 s (1 step) to 26 s (6 steps) on 16 vCPUs (AMD EPYC), summing to 88 s.", "r²SCAN single point with band energies, 3 runs (20 atoms, 49 k-points, bands at 35 k-points): 8 to 11 s each on 16 vCPUs (AMD EPYC), summing to 27 s.", "Together these used 31 vCPU-minutes."]}}